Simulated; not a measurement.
{"formula": "Ba2MoO4", "space_group": "Immm", "property": "plasma frequency and Fermi velocity", "method": {"name": "r²SCAN+U (U = 2.7 eV on Mo)", "program": "The DFT code and BoltzTraP2 26.3.1", "known_error": "In our tests on 28 metals, its plasma frequencies missed the measured ones by 13% in the median and were mostly too high, most of all in the magnets Fe and FeSn, at 1.7 and 2.6 times the measured."}, "notes": ["BoltzTraP2 interpolated the bands from 702 irreducible k-points. The sums over the Fermi surface are at 300 K, without spin–orbit coupling. The plasma frequency is Drude's, unscreened. All electrons are taken to have one mean free path λ, which isn't calculated. Correlations that make electrons heavier are left out.", "These figures depend on the U, and this method can leave a real Mott insulator metallic.", "These are the figures of the magnetic order that is given, and can change much with that order.", "The remaining notes are on the crystal's structure and ground state.", "r²SCAN+U can choose the wrong magnetic order, or give one to a crystal that really has none.", "With a U, an order of the d orbitals can distort a crystal far more than it really does."], "caution": "Some of these results are doubtful; see the notes after them.", "values": {"plasma_frequency_eV": 2.16, "rms_fermi_velocity_1e5_m_per_s": 5.09, "resistivity_times_mean_free_path_1e-16_ohm_m2": 53.8, "lowest_plasma_frequency_eV": 0.18, "highest_plasma_frequency_eV": 3.73, "resistivity_times_mean_free_path_along_best_axis_1e-16_ohm_m2": 18.0, "resistivity_times_mean_free_path_along_worst_axis_1e-16_ohm_m2": null}, "structure": {"cell": {"a": 3.971, "b": 4.116, "c": 13.548}, "sites": [["Ba", "4i", 0, 0, 0.3523], ["Mo", "2a", 0, 0, 0], ["O", "2b", 0, 0.5, 0.5], ["O", "2d", 0.5, 0, 0.5], ["O", "4i", 0, 0, 0.155]], "relaxed_in": "r²SCAN+U (U = 2.7 eV on Mo)", "starting_structure": "a calculated one, made by putting other elements into a structure from the Materials Project or the Crystallography Open Database and relaxing it with the learned potential PET-OMat"}, "ground_state": {"method": "r²SCAN+U", "program": "dft", "energy_above_hull_meV_per_atom": 14, "magnetic_order": "antiferromagnetic", "kind_of_order_is_decided_in_this_method": false}, "notes_on_the_results": {"notes": ["The plasma frequency is 3.73 eV along a, 0.20 along c and 0.18 along b, with a root mean square of 2.16.", "The resistivity times λ is 18.0 × 10⁻¹⁶ Ω m² along a, 5400 along c and 8200 along b, with a harmonic mean of 53.8. A product of over 999 isn't given as a value, since it is only rough, and the k-mesh's noise can make it far too low.", "A plasma frequency under 0.2 eV may be mostly the k-mesh's noise.", "Its free electrons move almost only along one direction. Such a metal often opens a gap by a Peierls distortion, which needs a larger cell or less symmetry than the relaxation allows.", "The remaining notes are on the crystal's structure and ground state.", "The crystal's relaxation began in space group I4/mmm with 7 atoms in the primitive cell, and didn't keep that symmetry.", "The crystal lies 14 meV per atom above another structure of this formula, one from Alexandria in space group Immm too but with its atoms arranged differently.", "The magnetic order is undecided, since the states that were compared may fill their orbitals differently.", "Against the structure on which the magnetic orders were first compared, the lowest one's relaxation strains the crystal by up to 1.9%.", "The crystal comes out as a metal with its U, which suits insulators: a U favours moments, and an order of charges or orbitals that would open a gap can be missed."]}, "run_times": {"this_property": ["r²SCAN+U single point with band energies, 5 runs (14 atoms, 432 k-points, spin-polarised): from 23 s (bands at 109 k-points) to 61 s (bands at 702 k-points) on 16 vCPUs (AMD EPYC), summing to 3.3 min.", "BoltzTraP2, band interpolation and Boltzmann transport, 3 runs (14 atoms, 6 bands): from 2 s (109 irreducible k-points) to 4 s (702 irreducible k-points) on 4 vCPUs (AMD EPYC), summing to 8 s.", "Together these used 54 vCPU-minutes."]}}